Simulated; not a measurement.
{"formula": "HfAs2", "space_group": "I4/mcm", "property": "orbital make-up of the electronic states", "method": {"name": "r²SCAN, with Löwdin's projections of the states", "program": "our DFT code", "known_error": "In our tests on 61 crystals, our DFT code and VASP agreed within 0.05 eV on a centre and 1 point on a share nine times in ten, but another choice of orbitals often changes a share by 10 to 60% of itself, and typically moves a centre by 0.1 eV, or by 0.3 for an early metal's d and 0.7 for a metal's p."}, "notes": ["Our DFT code projects the states on free atoms' orbitals, made orthogonal by Löwdin's method, and our own script averages over energy, so counts and shares are approximate.", "A shell's centre is the mean energy of the middle 80% of its filled states, over all its element's atoms, and its marks are the means around their 10% and 90% points. Its count includes its share of the bonds, so a formally empty shell has one too.", "Energies are from the Fermi level, and states are counted down to −17 eV. A shell may have gaps between its marks, so its centre is a mean and needn't be a level. Weight in a distant band can pull a mark far out, and the centre too.", "Densities of states are of both spins, and are converged to about 5%, except beside narrow peaks and in dips. Those at the Fermi level are averaged over about 0.1 eV, so beside a steep edge they take in its tail.", "The rest of the states lies in shells that aren't named, such as most elements' outer s, or in no orbital, as between the atoms. Most metals' empty p shells aren't projected on, so their neighbours' counts and shares take in part of that weight.", "These states are calculated without spin–orbit coupling, which would split Hf 5d."], "caution": "The crystal's structure or ground state is in some doubt; see the notes after the results.", "values": {"filled_shells": {"Hf 5d": {"electrons_per_atom": 3.0, "centre_eV": -3.18, "lower_mark_eV": null, "upper_mark_eV": -0.9}, "As 4s": {"electrons_per_atom": 1.6, "centre_eV": -11.18, "lower_mark_eV": -13.3, "upper_mark_eV": -7.0}, "As 4p": {"electrons_per_atom": 3.6, "centre_eV": -3.33, "lower_mark_eV": -7.2, "upper_mark_eV": -1.2}}, "states_at_the_fermi_level_per_eV_per_atom": 0.14, "mean_states_per_eV_per_atom_in_ranges_from_the_fermi_level": {"−1.5 to 0 eV": 0.44, "−0.3 to 0 eV": 0.13, "0 to 0.3 eV": 0.15, "0 to 1.5 eV": 0.27}, "shares_at_the_fermi_level_percent": {"Hf 5d": 54, "As 4p": 41, "As 4s": 2, "the rest": 2}, "states_at_the_fermi_level_per_eV_per_atom_of_its_element": {"Hf 5d": 0.23, "As 4s": 0.005, "As 4p": 0.084}}, "structure": {"cell": {"a": 5.897, "c": 6.683}, "sites": [["Hf", "4a", 0, 0, 0.25], ["As", "8h", 0.1441, 0.6441, 0]], "relaxed_in": "r²SCAN", "starting_structure": "a calculated one from the Open Quantum Materials Database"}, "ground_state": {"method": "r²SCAN", "program": "our DFT code", "energy_above_hull_meV_per_atom": 28, "magnetic_order": "none"}, "notes_on_the_results": {"notes": ["Part of Hf 5d lies far down, among the s bands, which pull its lower mark down to −9.4 eV, so that isn't given as a value.", "Within 1.5 eV of the Fermi level the density of states, per eV and atom and averaged over about 0.1 eV, is highest (0.98) at the upper end of that range. Within 1.5 eV of the Fermi level it is lowest (0.12) at −0.30 eV.", "The remaining notes are on the crystal's structure and ground state.", "The crystal lies 28 meV per atom above another structure of this formula, one from the Materials Project in space group Pnma."]}, "run_times": {"this_property": ["Our DFT code, r²SCAN single point with density of states (6 atoms, 9×9×9 k-mesh, 16×16×16 k-mesh for the density of states): 15 s on 16 vCPUs (Intel Xeon)."]}}